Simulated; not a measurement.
{"formula": "Ag10Si3S11", "space_group": "P-1", "property": "point defect", "of": {"defect": "interstitial Ag"}, "method": {"name": "HSE06 supercell at one k-point, with the atoms held where r²SCAN left them after a search in PBEsol, and corrected for its size", "program": "VASP 6.6.1, with our DFT code for the band gap and the permittivities, and pydefect 0.10.1 for the correction"}, "notes": ["Charges from +3 to −1 were calculated, in a supercell of 96 atoms whose images lie 12.8 Å apart. There, at one mean-value k-point, away from Γ, VASP relaxed nine defect structures with PBEsol, and then, with r²SCAN, the best at each charge that the defect held. A relaxation stops, often at its first step in the second functional, once it is predicted to gain under 4 meV more in the first or 8 meV in the second, and that gain is counted. One that runs out of steps may have up to 50 meV left. The size correction (after Kumagai and Oba) uses a static permittivity of 11.3 to 14.7 by axis.", "Where Ag has a partly filled d or f shell, its levels are less sure, since its structures and spins come from semilocal functionals, and a hybrid too can misplace such a shell.", "Only its likeliest places were calculated, so a lower one may have been missed. Only the nearest neighbours are listed, so longer bonds may be left out.", "A shallow level's depth isn't the hybrid's own, since the model takes its mass and permittivity from the study in r²SCAN.", "The remaining notes are on the crystal's structure and ground state.", "r²SCAN puts Cu's and Ag's filled d levels too high, so such a compound's gap is typically 0.6 to 1.1 eV too narrow, and can close."], "caution": "The crystal's structure or ground state is in some doubt; see the notes after the results.", "structure": {"cell": {"a": 6.433, "b": 12.389, "c": 13.569, "alpha": 68.7, "beta": 80.06, "gamma": 79.15}, "sites": [["Ag", "2i", 0.0087, 0.2668, 0.3129], ["Ag", "2i", 0.0588, 0.687, 0.4706], ["Ag", "2i", 0.1143, 0.9625, 0.6534], ["Ag", "2i", 0.2051, 0.5852, 0.0357], ["Ag", "2i", 0.2349, 0.4007, 0.8316], ["Ag", "2i", 0.2864, 0.8375, 0.1225], ["Ag", "2i", 0.2851, 0.3615, 0.6297], ["Ag", "2i", 0.3278, 0.0234, 0.9009], ["Ag", "2i", 0.3916, 0.9674, 0.2989], ["Ag", "2i", 0.3367, 0.7308, 0.8108], ["Si", "2i", 0.1938, 0.1793, 0.0639], ["Si", "2i", 0.3024, 0.5137, 0.3021], ["Si", "2i", 0.4845, 0.2094, 0.4604], ["S", "2i", 0.0168, 0.5258, 0.6647], ["S", "2i", 0.0312, 0.3285, 0.1049], ["S", "2i", 0.1053, 0.0175, 0.1782], ["S", "2i", 0.1111, 0.2021, 0.911], ["S", "2i", 0.1945, 0.8639, 0.5141], ["S", "2i", 0.285, 0.1564, 0.609], ["S", "2i", 0.3232, 0.6796, 0.3084], ["S", "2i", 0.3954, 0.1718, 0.3365], ["S", "2i", 0.4704, 0.4962, 0.1577], ["S", "2i", 0.4705, 0.8186, 0.9456], ["S", "2i", 0.4819, 0.3963, 0.4295]], "relaxed_in": "r²SCAN", "starting_structure": "a calculated one from the Materials Project"}, "values": {"host_band_gap_eV": 2.01, "stable_charges": [1, 0], "transition_levels": [{"charges": "+1/0", "above_valence_band_eV": 1.98, "below_conduction_band_eV": 0.03, "kind": "shallow donor"}]}, "ground_state": {"method": "r²SCAN", "program": "our DFT code", "energy_above_hull_meV_per_atom": 0, "magnetic_order": "none"}, "notes_on_the_results": {"notes": ["VASP then ran HSE06 on two of the defect's structures and on the perfect cell, with the atoms held. Those are the states that were stable in r²SCAN or might become so, with any other spin that lay lowest in PBEsol but that neither of the two could hold, and the hybrid hasn't tested any other charge. The valence-band top is the perfect cell's highest level, moved by r²SCAN's step from its k-point to the true top, and the gap of 2.0 eV is HSE06's by our DFT code.", "As the Fermi level rises through the gap, the defect's charge goes from +1 to 0. (+1/0) is shallow: no deeper state of its electron was found, and a hydrogen-like model with a calculated band mass of 0.3 free-electron masses binds it by roughly 0.025 eV. No negative state was found to be stable in the gap.", "Counting from the valence-band top, the study from r²SCAN's energies, in the same gap, has (+1/0) shallow, about 0.025 eV from the conduction-band bottom by a hydrogen-like model.", "At a charge of +1, it has 4 S at 2.56 to 2.75 Å and 3 Ag at 2.95 to 2.99 Å, and one Ag atom has moved 0.8 Å away from it.", "The remaining notes are on the crystal's structure and ground state.", "The crystal's relaxation moved far from the starting structure."], "on_the_method": {"known_error": "This sort of defect wasn't checked systematically, but donors' levels deeper than 0.1 eV were 0.3 eV from measured ones on average, and anion vacancies' 0.5 eV."}}, "run_times": {"this_property": ["Our DFT code, r²SCAN single point (48 atoms, 12 k-points): 7 s on 16 vCPUs (AMD EPYC).", "Our DFT code, HSE06 single point with band energies (48 atoms, 6 k-points, bands at 1 k-point): 4.8 min on 32 vCPUs (Intel Xeon).", "Our DFT code, r²SCAN single point with band energies (48 atoms, 30 k-points, bands at 4 k-points): 61 s on 16 vCPUs (Intel Xeon).", "Our DFT code, r²SCAN DFPT Γ-point phonons, permittivity and Born charges with their ground state (48 atoms, 24 k-points, further k-points of its own for the field's response): 38 min on 16 vCPUs (Intel Xeon).", "Our DFT code, r²SCAN DFPT Γ-point phonons with their ground state (48 atoms, 72 k-points): 70 min on 16 vCPUs (Intel Xeon).", "pydefect, finite-size charge corrections, 10 runs: 2 to 4 s each on 4 vCPUs, summing to 27 s.", "Its runs, timed or not, include those on the perfect crystal, and the semilocal search for the defect's structures."]}}